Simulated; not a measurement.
{"film": "amorphous In–W oxide (In:W = 5:1)", "defect": "an oxygen vacancy", "series": "Oxygen vacancies in amorphous In–W oxide (In:W = 5:1), from site to site", "method": "Plane-wave PAW DFT in our DFT code, at the one k-point (¼, ¼, ¼) and at the film's own fixed lattice. r²SCAN found the structures, with the middle of a smooth cutoff at 330 eV in the searches and then at 540 eV. HSE06, DD-PBE0 and HISS are single points at those structures, at 510 eV. DD-PBE0 has 1/ε∞ = 0.258 of exact exchange, by the film's calculated ε∞, and HISS is a double range-separated hybrid. An even number of electrons was relaxed without spin, and then tested for a lower magnetic state in r²SCAN, but in the hybrids' single points only at saddles with a narrow gap, and where W has about a fifth or more of r²SCAN's highest filled level. \"HSE06, relaxed\" is no single point, but has each structure converged again in HSE06. At each charge DFT relaxed starting structures about the site, and for a full shell that stayed there a learned potential proposed more. The lowest form at the site was taken, which needn't be the lowest in the cell. Where hops were searched, it then settled, step by step, into any lower minimum that it reaches with its electrons kept, either over less than 0.2 eV or, if that minimum is no hop away, by a way no higher than its lowest hop. Values are for the settled form unless they say otherwise. No search was made for single electrons on one or two W ions, which r²SCAN may not hold. A vacancy lies at that O site of the perfect film which is left over when all O are matched to those by the least movement, so it can move while trapped electrons stay on some of the same metals. An ionised one often settles at another site, and its main level then includes that move. Annealing, which wasn't done, would let an ionised one find lower sites and the glass close up further about it, and so raise its levels. Where no other start held two electrons, some moved metals or an O by 1 to 3 Å to make room for them, and how fast such a form arises is unknown. A formation energy has the Fermi level at the conduction edge, counts O from ½O₂ and H from ½H₂ at rest, and has Kumagai and Oba's correction for a charge's images. A level (q/q′) is the Fermi level at which those charges tie. Levels are counted from the same method's conduction edge in the perfect cell, with its atoms at rest, so a negative one is in the gap and a positive one in the band. That edge is at Γ, from a 2×2×2 mesh. Electrons that spread over more than a quarter of the atoms are the band's, and give no value. Atoms' shares and charges, lengths and harmonic wavenumbers are r²SCAN's. A free energy adds the ideal gas and three modes for each atom that comes or goes, and no other change in the film's vibrations or edges. To see whether the glass itself had relaxed, each full shell's form was undone, with any missing O put back in the best of up to 25 holes. A form one hop away wasn't, and may include such a gain. It's the end of one of the lowest few hops, and others may end lower. A metal counts as bonded to O and to H within 2.65 and 2.45 Å for In and 2.55 and 2.25 Å for W. A bond to O is broken or made if it passes that by 0.15 Å on both sides. Coordinates are in Å from the O, the vacant site, the H or the middle of two H.", "film's_making": "The film is modelled by 6 cubic and periodic cells of 165 atoms, with no surface and no hydrogen of their own. They're fully oxidised (In at +3, W at +6), so no cation dopes them, and they have no carriers. A learned potential cooled each from a melt, at 30 K/ps from 1,900 to 700 K, at no pressure. Its cations began mixed at random, and cells so small can't show whether they would separate. r²SCAN relaxed the cells to zero pressure, though a cube keeps a shear stress, mostly of 1 to 2 GPa, and aged them: it put a vacancy (neutral, and +2) or a proton at each O, or a hydride beside each metal atom, relaxed, undid that and relaxed again, and kept forms that were over 0.04 eV lower with no O–O or metal–metal bond. A wider search can still find lower ones. A sputtered or ALD film isn't made so, and its structure may differ.", "known_errors": "A random sample of defects was repeated, across some tens of amorphous oxides of In or Sn with various other cations. At the same structures, 34 r²SCAN levels differed in VASP by 0.03 eV, and 70 formation energies by 0.05 (root mean squares; 2 and 4% of the gap). From each method's conduction edge, 136 levels lay on average 0.53 eV higher in r²SCAN than in the RPA with G₀W₀'s edge, and 0.38 higher in HSE06 (20 and 14% of G₀W₀'s gap). DD-PBE0's and HISS's differed from the RPA's by 2 and 4% of it (root mean squares), though their gaps are 19 and 23% wider. None of those was a one-electron level, or that of a hydroxyl's own search. The following tests are of the same methods in amorphous In–Ga–Zn oxides, and not in this film. At 34 sites r²SCAN's search was repeated with twice the effort and another seed. Of their 60 forms, 49 kept their energy within 0.05 eV. Seven came out lower, by up to 0.4 eV (about 30% of r²SCAN's gap), and four higher, by up to 0.75. Forms in five compositions were relaxed again in cells eight times as large, in r²SCAN at the lower cutoff and with no new search. Some bare vacancies then gave their electrons to the band, and fell by 0.4 to 1.5 eV (30% of r²SCAN's gap or more), so the small cell can hold forms that a film wouldn't. They were all three neutral ones whose filled level lay within 0.3 eV of the conduction edge, three of 13 from there to 0.7, and seven of nine at +1 within 0.6, but none of 13 deeper forms. With electrons kept at the defect, 39 levels moved by 0.05 eV (root mean square; 4% of that gap), and 81 formation energies by 0.06, but 20 others, in which more than five atoms move over 0.5 Å, by 0.18 (15%). Where the ionised vacancy barely stays at its site, how far it settles depends on the search. ", "lab_check": "Nothing that this method gives for defects in this film has been checked against measurements. Against six measured amorphous oxides with Sn or Mg, HSE06's gaps were on average 31% too narrow, and HISS's and DD-PBE0's 12 and 15% off (root mean squares). What follows is of the same method in oxides of In, Ga and Zn alone. We found no measured thermodynamic level or formation energy of this defect in an amorphous film, so those and their trends with composition are unchecked. In crystalline ZnO, each method makes the vacancy deep, with no stable +1 charge, as is observed. Its filled level's depth there was 32% (1.0 eV) less than its absorption peak's energy in HSE06, which misses our bar of 0.8 eV, and 9 to 11% less in DD-PBE0 and HISS. With no bar set, 53 neutral vacancies' filled levels in amorphous InGaZnO₄ were compared with the mean optical depths of states in two sorts of transistor, which were put down to vacancies only by comparison with DFT. On average HSE06's were 17 and 31% too shallow, DD-PBE0's 36 and 13% too deep, and HISS's within 15%. HSE06's gap of amorphous InGaZnO₄ is 21% under measured ones, and DD-PBE0's and HISS's are 8 to 9% over.", "cell": {"atoms": "In50 W10 O105", "side_Å": 13.13, "film's_density_g/cm³": 6.73}, "site": "cell 3, site 161 (In4), an O that was chosen at random, apart from its cell's others", "that_O_in_the_perfect_film": {"its_metals_(and_how_many_O_each_has)": "In at 2.07 Å (4 O), In at 2.11 Å (5 O), In at 2.22 Å (6 O), In at 2.54 Å (6 O)", "Bader_charge_e": -1.28, "electron's_potential_energy_over_the_mean_at_O_eV": -0.13, "atoms_within_3.5_Å_xyz": "O 0.00 0.00 0.00; In -0.36 -1.83 -0.90; In -1.69 1.25 0.16; In 1.81 1.01 -0.78; In 0.93 0.76 2.23; O 1.26 2.21 0.76; O -1.16 1.37 2.23; O -2.16 0.60 -1.93; O 2.89 -0.63 0.56; O 0.57 -1.34 2.64; O 2.32 -0.68 -1.88; O -0.38 -1.48 -2.89; O 1.46 -2.91 -0.59; O -2.06 -2.76 -0.32"}, "cell's_gap_eV": {"r²SCAN": 1.88, "HSE06": 2.87, "DD-PBE0": 3.65, "HISS": 3.78, "HSE06, relaxed": 2.92}, "calculated_static_permittivity_in_the_correction": 15.1, "charges": [{"charge": "+2", "starting_structures": "25, of which 15 went to another place or bonding", "has_settled_at_another_O_site": {"its_metals_(and_how_many_O_each_has)": "W at 1.90 Å (6 O), In at 2.09 Å (5 O), In at 2.55 Å (6 O)", "Bader_charge_e": -1.2, "electron's_potential_energy_over_the_mean_at_O_eV": -0.21}, "from_the_chosen_site_Å": 6.17, "film's_change": {"furthest_move": "O by 3.43 Å", "move_over_0.5_Å": "8 O and 7 In", "bonds_broken": "11 In–O and 1 W–O", "bonds_made": "13 In–O"}, "atoms_within_3.5_Å_xyz": "O 1.07 0.42 -1.10; W 1.70 -0.17 0.49; O 0.52 0.22 1.75; In -0.80 -0.15 -2.04; O 1.63 -1.94 0.45; O -2.26 1.05 -1.20; O -0.13 -2.20 -1.97; O 2.01 2.26 0.80; In -1.28 -0.14 2.91; O -1.53 1.81 2.13; O -0.43 3.41 0.19", "formation_energy_eV": {"r²SCAN": 3.07, "HSE06": 3.24, "DD-PBE0": 3.97, "HISS": 4.27, "HSE06, relaxed": 3.29}, "of_which_the_images'_correction_in_r²SCAN_eV": 0.27, "a_lower_form_one_hop_away": {"hop": "the vacancy moves", "barrier_in_r²SCAN_eV": 0.78, "formation_energy_eV": {"r²SCAN": 2.72, "HSE06": 2.95, "DD-PBE0": 3.69, "HISS": 4.08, "HSE06, relaxed": 3.0}}, "formation_energy_at_the_chosen_site,_before_it_settles_eV": {"r²SCAN": 6.28, "HSE06": 6.45, "DD-PBE0": 7.19, "HISS": 7.64}}, {"charge": "+1", "starting_structures": "4, of which 2 gave electrons to the conduction band", "trapped_electrons": {"of_the_highest_filled_level": "In with 4 O has 33% (and gains 0.48 e), In with 5 O has 7% (and gains 0.13 e)", "closest_of_those_metals": "In–In at 3.06 Å, against 3.51 in the perfect film"}, "has_settled_at_another_O_site": {"its_metals_(and_how_many_O_each_has)": "W at 1.90 Å (6 O), In at 2.09 Å (5 O), In at 2.55 Å (6 O)", "Bader_charge_e": -1.2, "electron's_potential_energy_over_the_mean_at_O_eV": -0.21}, "from_the_chosen_site_Å": 6.17, "film's_change": {"furthest_move": "O by 2.38 Å", "move_over_0.5_Å": "10 O and 9 In", "bonds_broken": "12 In–O and 1 W–O", "bonds_made": "16 In–O"}, "trapped_electrons'_Kohn–Sham_level_eV": {"r²SCAN": -1.14, "HSE06": -1.69, "DD-PBE0": -2.43, "HISS": -2.25, "HSE06, relaxed": -1.74}, "formation_energy_eV": {"r²SCAN": 4.84, "HSE06": 4.82, "DD-PBE0": 5.2, "HISS": 5.55, "HSE06, relaxed": 4.84}, "of_which_the_images'_correction_in_r²SCAN_eV": 0.07}, {"charge": "0", "starting_structures": "35, of which 8 trapped their charge elsewhere in the film", "trapped_electrons": {"of_the_highest_filled_level": "In with 3 O has 20% (and gains 0.66 e), In with 4 O has 14% (and gains 0.47 e)", "closest_of_those_metals": "In–In at 2.87 Å, against 3.51 in the perfect film"}, "film's_change": {"furthest_move": "In by 0.51 Å", "move_over_0.5_Å": "1 In"}, "atoms_within_3.5_Å_xyz": "In -0.57 -1.40 -0.73; In -1.58 1.11 0.21; In 1.96 1.09 -0.78; O 1.05 2.02 0.75; In 0.98 0.78 2.46; O -1.11 1.32 2.33; O 2.87 -0.57 0.55; O 0.57 -1.34 2.62; O 2.28 -0.59 -1.89; O -2.15 0.63 -2.05; O 1.28 -2.72 -0.56; O -0.41 -1.46 -2.78; O -2.07 -2.75 -0.40; O -1.37 3.14 -0.66", "trapped_electrons'_Kohn–Sham_level_eV": {"r²SCAN": -1.53, "HSE06": -2.16, "DD-PBE0": -2.9, "HISS": -2.73, "HSE06, relaxed": -2.21}, "formation_energy_eV": {"r²SCAN": 3.29, "HSE06": 3.02, "DD-PBE0": 3.05, "HISS": 3.44, "HSE06, relaxed": 3.02}, "a_lower_form_one_hop_away": {"hop": "the vacancy moves", "barrier_in_r²SCAN_eV": 0.33, "formation_energy_eV": {"r²SCAN": 3.02, "HSE06": 2.65, "DD-PBE0": 2.68, "HISS": 3.0, "HSE06, relaxed": 2.64}}}], "level_(+2/0)_from_the_conduction_edge_eV": {"r²SCAN": 0.11, "HSE06": -0.11, "DD-PBE0": -0.46, "HISS": -0.42, "HSE06, relaxed": -0.13}, "that_level_with_the_lower_forms_one_hop_away_eV": {"r²SCAN": 0.15, "HSE06": -0.15, "DD-PBE0": -0.5, "HISS": -0.54, "HSE06, relaxed": -0.18}, "stable_charge_at_the_conduction_edge,_before_any_hop": {"r²SCAN": "+2", "HSE06": "0", "DD-PBE0": "0", "HISS": "0", "HSE06, relaxed": "0"}, "those_methods_agree_on_it": false, "levels_with_every_charge_at_the_chosen_site_eV": {"(+2/0)": {"r²SCAN": -1.5, "HSE06": -1.72, "DD-PBE0": -2.07, "HISS": -2.1}}, "note_on_the_runs": "A run of rough relaxations has up to four, with the time of all and the steps of the longest.", "run_times": ["rough r²SCAN relaxations of a search, in our DFT code, 43 runs (164 to 165 atoms): 64 to 2,408 s each on 4 vCPUs (AMD EPYC, AMD EPYC 9755, Intel Xeon).", "relaxations with a learned potential, and not DFT, 2 runs (164 atoms): 6 to 21 s each on one shared H100.", "r²SCAN relaxation and single point, in our DFT code, 5 runs (164 to 165 atoms): 229 to 681 s each on 8 vCPUs (AMD EPYC, AMD EPYC 9755).", "single points in HSE06, DD-PBE0, HISS, with the search for lower states, in our DFT code, 5 runs (164 to 165 atoms): 43 to 158 s each on one H100.", "HSE06 relaxation and single point, in our DFT code, 5 runs (164 to 165 atoms): 25 to 67 s each on one H100.", "the molecule O₂ in each method, in our DFT code (2 atoms): 322 s on 8 vCPUs (Intel Xeon).", "r²SCAN force constants by finite differences, in our DFT code (165 atoms): 330 s on 8 vCPUs (AMD EPYC 9755).", "single points in r²SCAN, HSE06, DD-PBE0, HISS, with the search for lower states, in our DFT code (165 atoms): 134 s on one H100.", "single points in HSE06, with the search for lower states, in our DFT code (165 atoms): 40 s on one H100."]}